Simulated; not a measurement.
{"formula": "AgAu5", "space_group": "P4/mmm", "property": "relaxed structure and formation energy", "method": {"name": "r²SCAN", "program": "dft", "known_error": "On alloys and other crystals with few anions or none in our tests, it missed measured formation enthalpies by 0.05 eV per atom and volumes by 1.5% on average. Its competing phases and elements may have used any of our builds. Put on one zero, their energies agreed within 0.13 meV per atom in nine of ten, but about one magnetic run in fifty ended in another state."}, "notes": ["A learned potential took the relaxation's first steps, and DFT finished it. No distortion of lower symmetry was looked for, except any that an order of spins or orbitals brings, so the crystal may be unstable against one.", "The values with spin–orbit coupling rest on a further run, with no atom moved. All the others leave it out.", "The hull is built from a list of measured and predicted phases of these elements, in the same method. Most of those were relaxed by a learned potential and then loosely by DFT, which in a few left the potential's cell as it was.", "In our tests the cohesive energies of 22 transition metals missed by 0.4 eV per atom on average, and a compound carries its elements' errors in proportion.", "The states at the Fermi level are averaged over about 0.1 eV.", "A label such as Au1 counts that element's sites, in the structure's order.", "The formation energy is relative to fcc Ag and fcc Au."], "structure": {"cell": {"a": 2.907, "c": 12.415}, "sites": [["Ag", "1a", 0, 0, 0], ["Au", "1d", 0.5, 0.5, 0.5], ["Au", "2g", 0, 0, 0.3332], ["Au", "2h", 0.5, 0.5, 0.1654]], "relaxed_in": "r²SCAN", "before_relaxation": {"source": "a calculated one from the Alexandria database", "space_group": "P4/mmm", "cell": {"a": 2.927, "c": 12.619}, "sites": [["Ag", "1a", 0, 0, 0], ["Au", "1d", 0.5, 0.5, 0.5], ["Au", "2g", 0, 0, 0.3335], ["Au", "2h", 0.5, 0.5, 0.1659]]}}, "values": {"formation_energy_eV_per_atom": -0.026, "energy_above_hull_meV_per_atom": 15, "cohesive_energy_eV_per_atom": 3.36, "band_gap_eV": 0.0, "states_at_fermi_level_per_eV_per_atom": 0.27, "unenhanced_sommerfeld_coefficient_mJ_per_K2_per_mol_of_atoms": 0.63, "density_g_per_cm3": 17.29, "volume_Å3_per_atom": 17.49, "magnetic_order": "none", "formation_energy_with_spin_orbit_eV_per_atom": -0.024, "band_gap_with_spin_orbit_eV": 0.0, "states_at_fermi_level_with_spin_orbit_per_eV_per_atom": 0.28, "dimensions_of_bonding": 3, "is_polar": false, "nearest_neighbours_Å": {"Ag–Au": 2.91, "Au–Au": 2.91}, "neighbours": {"Ag": "8 Au at 2.91 Å and 4 Ag at 2.91 Å [cuboctahedron]", "Au1": "12 Au (4 at 2.91 and 8 at 2.92 Å) [cuboctahedron]", "Au2": "12 Au (4 at 2.91, 4 at 2.92 and 4 at 2.93 Å) [cuboctahedron]", "Au3": "4 Ag at 2.91 Å and 8 Au (4 at 2.91 and 4 at 2.93 Å) [cuboctahedron]"}, "lowest_mixture_of_other_formulas": [{"formula": "AgAu8", "space_group": "I4/mmm", "share_of_atoms": 0.6, "formation_energy_eV_per_atom": -0.028, "structure_is_from": "Alexandria"}, {"formula": "AgAu3", "space_group": "Pm-3m", "share_of_atoms": 0.4, "formation_energy_eV_per_atom": -0.06, "structure_is_from": "the Materials Project"}], "energy_above_that_mixture_meV_per_atom": 15}, "notes_on_the_results": {"notes": ["Another structure of this formula, one from Alexandria in space group Cm, lies 2 meV per atom above the crystal, which counts as a tie, and has nearly the same volume.", "No lower state came from starting with parallel spins."]}, "run_times": {"relaxation_and_ground_state": ["The learned potential PET-MAD, first guess at the structure, which DFT may not use (6 atoms): 12 s on 4 vCPUs (Intel Xeon).", "r²SCAN single point, 5 runs (6 atoms): from 6 s (98 k-points, spin-polarised) to 13 s (864 k-points) on 4 vCPUs (Intel Xeon), summing to 48 s.", "r²SCAN relaxation (6 atoms, 324 k-points, 5 steps): 10 s on 4 vCPUs (Intel Xeon).", "r²SCAN relaxation (6 atoms, 864 k-points, 5 steps): 8 s on 16 vCPUs (Intel Xeon).", "r²SCAN single point with band energies (6 atoms, 392 k-points, bands at 213 k-points): 15 s on 4 vCPUs (Intel Xeon).", "r²SCAN single point with density of states (6 atoms, 200 k-points, 1,600-point k-mesh for the density of states): 12 s on 4 vCPUs (Intel Xeon).", "r²SCAN+SOC single point with density of states (6 atoms, 200 k-points, 1,600-point k-mesh for the density of states): 20 s on 16 vCPUs (Intel Xeon).", "Together these used 14 vCPU-minutes."]}}